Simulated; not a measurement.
{"property": "adsorption energy", "adsorbate": "WF6", "adsorbate_name": "tungsten hexafluoride", "adsorbate_formula": "F6W", "surface": "bare bixbyite Y₂O₃(111)", "series": ["Adsorption of compounds of W on bare bixbyite Y₂O₃(111), changing the ligands", "Adsorption of the compounds MF6 on bare bixbyite Y₂O₃(111), changing the central atom M", "Adsorption of WF6 on bare oxides, changing the oxide", "Adsorption of WF6 on bixbyite Y₂O₃(111), changing how the surface is ended"], "definition": "The energy of the slab with one adsorbate, less those of the relaxed clean slab and the free adsorbate, so that a negative one means binding. It has no zero-point, thermal or spin–orbit term.", "method": "Plane-wave PAW DFT, with a dipole correction and Gaussian smearing of 0.01 eV, extrapolated to none. r²SCAN+rVV10 relaxed the slabs at a cutoff of 570 eV with the Γ point. rev-vdW-DF2, RPBE-D3, HSE06-D3 and ωB97M-V are self-consistent single points on those structures, at 510 eV (570 for ωB97M-V). D3 is the dftd3 library's, with zero damping for RPBE and Becke–Johnson damping for HSE06. The free adsorbate is in a box, at Γ. The DFT code's cutoffs are the middle of a smooth edge, and its single points have its search for lower electronic states. The slab's runs have no spin, and that with the adsorbate was tested for a magnetic state.", "slab": "The slab was cut from the bulk crystal, with 3 trilayers, of which the lowest is held. Its back is bare and relaxed. Its cell has 72 O and 48 Y, and one adsorbate on one side, which is 0.52 per nm².", "search": "The learned potential PET-MAD with D3 and another learned potential proposed poses from 240 starts and 48 further moves. DFT took a few steps in 10 trials, and went on to relax 2. The search was for the whole molecule, and didn't look for its reactions, whose products may lie much lower. Starts were put in contact, so a barrier may lie between the gas and a structure here.", "known_errors": "Against 25 measured energies of small molecules on bare MgO, TiO₂ and ZnO, r²SCAN+rVV10 passed our check. It missed them by 0.12 eV on average (20% of their mean), always binding too strongly, and changes between like cases by 0.08 eV (23%). The other methods' errors in the energies were 9% in rev-vdW-DF2, 17% in RPBE-D3, 24% in HSE06-D3 and 19% in ωB97M-V. None of those adsorbates had F or W, so this case counts as unchecked. In 76 adsorptions of molecules on silicon and, less often, its oxide and nitride, mostly weak ones, the mean differences from our values corrected to CCSD(T) were 8% (0.05 eV) for r²SCAN+rVV10, 10% for rev-vdW-DF2, 12% for ωB97M-V, 15% for RPBE-D3 and 17% for HSE06-D3. In 70 random cases, two searches that were at least as thorough as this one differed by over 0.05 eV in five (by up to 1.2 eV, or about 50%), and in a sixth only one of them found a minimum with the molecule whole. So a lower structure is missed in a few per cent or more. In 25 cases, 1.3 to 2 times the area moved the energy by 0.02 eV on average (1%), and 0.19 at most. In 27 cases on nine crystalline faces, a slab half as thick again moved it by 0.01 eV on average (1%) and 0.08 at most, but on rutile TiO₂(110) the thickness moved it by up to 0.3 eV (12%).", "adsorption_energy_eV": {"r²SCAN+rVV10": -3.22, "rev-vdW-DF2": -2.74, "RPBE-D3": -2.38, "HSE06-D3": -3.25, "ωB97M-V": -3.26}, "agreement": "The 5 functionals agree on the sign. They span 0.88 eV, or 27% of r²SCAN+rVV10's value.", "log10_of_the_desorption_rate_per_s": {"about": "Only an estimate, which takes the binding energy for the barrier. Its prefactor of 1e16 per second is assumed, and could be off by two or three powers of ten. Each 0.1 eV of error in the energy is about another, and r²SCAN+rVV10 mostly binds too strongly, so the true rate is probably higher, and may lie outside the range. A reaction may come first.", "150 °C": {"r²SCAN+rVV10": -22, "range_over_the_functionals": [-23, -12]}, "300 °C": {"r²SCAN+rVV10": -12, "range_over_the_functionals": [-13, -5]}}, "in_r²SCAN+rVV10": {"geometry": {"about": "A bond here is a distance within 0.4 Å of the sum of two covalent radii, or 0.3 Å with H.", "binding": "Its W is bonded to 1 O of the surface; 3 of its F are each bonded to 1 Y of the surface.", "bonds_to_the_surface": {"adsorbate W (which had bonds to 6 F) to surface O (which had bonds to 3 Y)": {"ang": [1.84], "bond_index_ICOBI": [1.13]}, "adsorbate F (which had bonds to 1 W) to surface Y (which had bonds to 5 O)": {"ang": [2.34, 2.42, 2.49], "bond_index_ICOBI": [0.27, 0.21, 0.18]}}, "height_of_its_lowest_F_over_the_outermost_O_ang": 0.91, "its_most_changed_bonds_free_and_adsorbed_ang": {"W–F": [[1.838, 2.046], [1.838, 2.01], [1.838, 1.994], [1.838, 1.86]]}, "largest_move_in_the_slab_but_for_H_ang": {"O": 0.39}, "shortest_distance_to_its_periodic_images_ang": 11.57}, "parts_of_the_energy_eV": {"straining_the_slab": 1.41, "straining_the_adsorbate": 3.77, "joining_the_two_in_those_shapes": -8.4}, "rVV10's_term_within_the_whole_eV": -0.38, "bader_charges_e": {"net_on_the_adsorbate's_atoms": -0.56, "at_its_closest_bonds_before_and_after": {"adsorbate W (which had bonds to 6 F)": [3.51, 3.4], "surface O (which had bonds to 3 Y)": [-1.46, -1.21], "adsorbate F (which had bonds to 1 W)": [-0.58, -0.73], "surface Y (which had bonds to 5 O)": [2.19, 2.23]}}, "dipole_of_the_free_adsorbate_debye": 0.0, "shift_of_the_vacuum_level_on_adsorption_eV": 0.74, "structure": {"about": "In Å, from the slab's nearest atom, with z along the outward normal.", "cell_ang": [[14.966, 0.0, 0.0], [-7.483, 12.961, 0.0], [0.0, 0.0, 29.0]], "adsorbate": ["W 0.31 -0.60 1.71", "F 1.32 -2.14 0.96", "F -1.25 -0.39 2.67", "F 0.43 1.16 2.30", "F 1.13 -1.25 3.24", "F 2.20 0.04 1.24", "F -0.94 -2.05 1.10"], "nearest_atoms_of_the_slab": ["O 0.00 0.00 0.00", "Y 2.07 0.93 -0.92", "Y 0.14 -2.20 -1.14", "O 2.24 -1.34 -1.43", "O -1.91 -1.54 -1.70", "O 0.02 -4.32 -1.37", "O 1.83 3.08 -0.44", "O -3.70 -0.18 0.04", "Y -3.92 -2.20 -0.77", "Y 4.13 -2.56 -1.15", "Y -2.08 0.71 -1.05", "O -1.64 2.73 -0.30", "O 4.00 1.60 -1.57"]}}, "orbital_levels_from_the_vacuum_eV": {"about": "A thin slab's edges differ from a thick crystal's, and may be those of either face. An empty level within 1.2 eV of the vacuum is left out.", "r²SCAN+rVV10": {"clean_slab_over_the_whole_zone": {"highest_filled": -5.7, "lowest_empty": -2.19}, "free_adsorbate": {"highest_filled": -11.17, "lowest_empty": -5.23}, "with_the_adsorbate_on_the_mesh": {"highest_filled": -6.44, "lowest_empty": -4.46, "shares_of_those_on_the_adsorbate": [0.0, 0.86]}}, "HSE06": {"clean_slab_over_the_whole_zone": {"highest_filled": -6.37, "lowest_empty": -1.99}, "free_adsorbate": {"highest_filled": -12.37, "lowest_empty": -4.98}, "with_the_adsorbate_on_the_mesh": {"highest_filled": -7.13, "lowest_empty": -4.17, "shares_of_those_on_the_adsorbate": [0.0, 0.86]}}}, "runs_below": "They are those on the slab with its adsorbate, and any that ran out of memory. The references' had like inputs, and are left out with their warnings. The first steps were stopped after six on purpose, which the DFT code can call a failure.", "run_times": ["relaxations with a learned potential, and not DFT (127 atoms): 38 s on one shared H100.", "search for poses with the learned potential PET-MAD-S 1.6.0 and D3 (127 atoms): 937 s on 16 vCPUs (Intel Xeon).", "r²SCAN+rVV10 first steps from several poses in the DFT code, 3 runs (127 atoms): 352 to 683 s each on 8 vCPUs (AMD EPYC).", "r²SCAN+rVV10 relaxation, 2 runs (127 atoms): 144 to 174 s each on 8 vCPUs (AMD EPYC).", "r²SCAN+rVV10 single point (127 atoms): 473 s on 16 vCPUs (Intel Xeon).", "rev-vdW-DF2 and RPBE single points (127 atoms): 109 s on 8 vCPUs (AMD EPYC).", "HSE06 single point (127 atoms): 24 s on one H200.", "ωB97M-V single point (127 atoms): 39 s on one H200."]}